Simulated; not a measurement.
{"material": "amorphous AlN", "defect": "Cu in place of Al", "method": "These results are calculated by density functional theory, in the hybrid HSE06 unless a key names another functional. The film is modelled by 6 periodic cells, with no surface, which were chosen from 12 for a low energy and a wide gap. First the learned potential PET-MAD-S 1.6 quenched them from the melt at about 100 K/ps, with springs to keep hot anions from pairing. r²SCAN then aged each by keeping whichever of over 100 local disturbances lowered it, and r²SCAN+rVV10 relaxed it to zero stress. Plain r²SCAN then relaxed its atoms once more. Each site is a random Al atom of a cell. The film only relaxes about the defect, and isn't melted or annealed with it, so an impurity that was there during growth may be bonded otherwise. Our plane-wave PAW DFT code relaxed each charge at fixed volume and spin, first in r²SCAN (500 eV) from distorted starts and from the neighbouring charges' structures, and then in HSE06 (450 eV) from the best of those, and at some sites also from the bond that two holes make in the cell with nothing added, at the k-point (¼, ¼, ¼), with Γ too for the band edges. Spin–orbit coupling and zero-point motion are left out. Charged cells have Kumagai and Oba's correction, and vertical levels that of Gake et al., both in our own code, with the film's dielectric constants from perturbation theory in r²SCAN, at Γ in one to three of its cells. A carrier that is trapped away from the defect gets a point charge of its own, even in a neutral cell. Where such a neutral has one pair and no spin, the defect's point charge is shifted by the dipole of the ions' moves. With a distant carrier the correction is rough, and can be off by more than the error stated below.", "known_error": "In our tests, mostly on vacancies, H and main-group guests in oxides and nitrides, a site's thermodynamic level in HSE06 moved by 0.05 eV in VASP at the same structures (root mean square), by 0.2 in a cell four times as large, and by 0.2 with 60% more starts, which moved a mean of six sites by 0.1. Most hardly moved, and a few by 1 eV or more. Those starts moved HSE06's vertical levels by 0.4 eV, and formation energies in both HSE06 and r²SCAN by 0.2, apart from two sites in Si₃N₄. Where we compared them, HSE06's gaps of such cells lay from about 1.5 eV under measured ones (SiO₂ and AlN) to about 1 over (Nb₂O₅), so whether a level near an edge is in a real film's gap isn't settled.", "check_against_measurements": "We found no measured level of an identified defect in an amorphous nitride. In HSE06, eleven vertical levels in amorphous oxides were 0.9 eV from measured absorption, photoemission and detrapping energies (root mean square), which misses our bar of 0.6, though an absorption also has the attraction that these leave out. The error in a change was 1.2 eV, against 2.1 for predicting none. HSE06's thermodynamic levels in two silicate glasses failed against redox potentials in melts: under 80% of pairs were in order, and changes were worse than predicting none. A melt compensates each charge and these cells don't, and the errors follow the defect's charge, by about 1 eV for each unit.", "definitions": "A level is the Fermi level at which two relaxed charges are equal in energy, whatever barrier lies between them. A vertical level keeps the atoms of its first charge, and has no attraction between electron and hole. Each method's edges are its own highest filled and lowest empty levels of the same cell with nothing added. They can be tail states, and they and the film's own traps can lie on the miscoordinated atoms that a fast quench leaves. U is the level at which a charge gains an electron less that at which it loses one. It is given only at sites where every carrier is on or beside the defect, and the spin on the Cu changes in both steps with no bond between anions made or broken, so its mean needn't be the difference of the mean levels. A carrier counts as spread if under about half of it lies in a sphere of 15 atoms' volume. So small a cell can't hold a shallow, hydrogen-like state. A state with no unpaired electron is spin-restricted. Some vertical levels' final states were also tried with two unpaired electrons, of parallel or opposed spins, and the lowest that is on or beside the defect counts. Each method has its own state of each charge, which is the lowest that it found before any correction, except that one with a spread carrier has to be 0.7 eV lower to count, and one with a carrier trapped elsewhere 0.5 eV. Charges that weren't tried can be lower, as the film itself can trap further carriers. A bond is any contact within 0.45 Å of the covalent radii's sum that no third atom bridges at over 80°. But two cations, or two anions, that have two N or O neighbours in common count as bonded only if they share a filled orbital near the gap. Formation energies have the Fermi level at the method's own valence edge, and exchange atoms with fcc Cu and fcc Al. They leave out what the glass itself gained, where undoing the defect shows a gain. If the Cu held all the change, its formal valence would be the charge plus 3. An atom's spin or share is that in its Voronoi cell. Where a state lists contacts between the film's cations, two that have an N or O neighbour in common appear only if they share a filled orbital near the gap. A real bond can be missing from that list.", "charges_tried": ["+1", "0", "−1", "−2"], "site": "5 of 6", "place_angstrom": [3.67, 4.59, 6.86], "bonds_of_the_Al_that_was_there_in_r2scan": "N at 1.84, N at 1.87, N at 1.93, N at 2.21 Å", "the_host_cells_atoms_by_number_of_bonds_in_r2scan": {"Al": {"3": 2, "4": 50, "5": 2}, "N": {"3": 3, "4": 48, "5": 3}}, "structure_before_relaxing_made_from_the_r2scan_host": {"lattice_angstrom": [[10.479, -0.015, 0.032], [-0.015, 10.631, 0.062], [0.032, 0.062, 10.522]], "positions_angstrom": {"Al1": [3.15, 1.69, 5.89], "Al2": [1.75, 6.84, 5.74], "Al3": [10.29, 4.78, 3.6], "Al4": [6.52, 10.63, 10.24], "Al5": [8.08, 7.09, 2.48], "Al6": [2.25, 2.77, 8.8], "Al7": [0.48, 4.71, 6.62], "Al8": [5.97, 8.87, 3.47], "Al9": [9.98, 8.97, 7.02], "Al10": [8.47, 1.55, 9.95], "Al11": [3.83, 9.45, 5.52], "Al12": [2.97, 8.74, 2.9], "Al13": [4.85, 1.46, 7.86], "Al14": [4.55, 6.6, 1.9], "Al15": [8.0, 0.51, 7.07], "Al16": [7.97, 5.59, 5.41], "Al17": [8.32, 9.63, 1.28], "Al18": [0.63, 9.84, 2.33], "Al19": [9.01, 6.24, 8.34], "Al20": [2.17, 10.35, 8.19], "Al21": [5.87, 0.84, 5.16], "Al22": [10.29, 8.22, 10.36], "Al23": [2.81, 4.69, 3.76], "Al24": [1.4, 5.69, 9.27], "Al25": [7.61, 2.98, 6.95], "Al26": [4.69, 9.55, 8.3], "Al27": [9.5, 5.53, 0.59], "Al28": [9.61, 3.19, 1.52], "Al29": [6.46, 1.45, 2.33], "Al30": [1.29, 6.65, 1.68], "Al31": [5.45, 3.51, 4.5], "Al32": [6.77, 8.62, 6.18], "Al33": [7.8, 8.93, 8.92], "Al34": [0.27, 1.67, 6.6], "Al35": [8.44, 10.18, 4.32], "Al36": [1.11, 10.14, 5.19], "Al37": [10.3, 7.6, 4.13], "Al38": [8.29, 2.49, 4.54], "Al39": [2.15, 4.25, 1.29], "Al40": [4.29, 5.2, 9.83], "Al41": [3.2, 1.28, 3.08], "Al42": [3.3, 7.14, 7.7], "Al43": [6.4, 7.1, 0.09], "Al44": [0.46, 1.57, 3.57], "Al45": [6.67, 4.56, 1.71], "Al46": [0.76, 0.87, 0.32], "Al47": [4.6, 3.0, 1.59], "Al48": [9.87, 3.48, 9.01], "Al49": [4.78, 6.69, 4.98], "Al50": [6.12, 6.61, 7.74], "Al51": [3.08, 8.1, 10.41], "Al52": [7.17, 4.3, 9.81], "Al53": [3.65, 0.27, 0.32], "N54": [0.52, 8.19, 5.66], "N55": [8.35, 9.56, 6.15], "N56": [5.46, 4.02, 0.19], "N57": [6.38, 1.46, 6.85], "N58": [1.44, 0.96, 2.08], "N59": [7.03, 8.83, 0.12], "N60": [2.55, 4.32, 9.96], "N61": [4.51, 6.86, 0.05], "N62": [4.45, 1.88, 4.63], "N63": [1.21, 5.18, 4.79], "N64": [0.7, 3.12, 7.72], "N65": [4.61, 1.12, 1.71], "N66": [10.1, 2.3, 10.51], "N67": [3.46, 7.63, 5.92], "N68": [1.12, 8.05, 2.85], "N69": [10.17, 9.85, 0.72], "N70": [7.52, 0.82, 0.94], "N71": [9.23, 7.23, 1.07], "N72": [8.23, 4.23, 0.87], "N73": [10.2, 10.42, 3.93], "N74": [2.76, 10.07, 4.18], "N75": [8.03, 3.07, 8.78], "N76": [2.99, 3.21, 2.56], "N77": [7.16, 3.85, 5.32], "N78": [7.3, 1.01, 3.95], "N79": [6.04, 3.28, 2.76], "N80": [4.96, 0.36, 9.4], "N81": [1.91, 5.82, 7.39], "N82": [6.17, 8.52, 7.93], "N83": [3.09, 8.7, 8.66], "N84": [1.46, 1.66, 5.15], "N85": [6.47, 6.35, 1.88], "N86": [8.98, 1.88, 6.21], "N87": [9.02, 6.21, 3.88], "N88": [6.53, 6.78, 5.82], "N89": [3.71, 0.08, 6.93], "N90": [3.1, 9.31, 1.16], "N91": [3.58, 2.82, 7.44], "N92": [2.9, 5.79, 2.19], "N93": [2.22, 0.99, 9.6], "N94": [9.24, 5.37, 6.74], "N95": [5.63, 9.62, 5.1], "N96": [1.43, 7.2, 10.4], "N97": [7.24, 6.08, 9.14], "N98": [9.44, 8.08, 8.59], "N99": [7.76, 8.91, 3.01], "N100": [4.2, 4.88, 5.02], "N101": [8.02, 0.14, 8.86], "N102": [0.66, 10.47, 7.12], "N103": [4.56, 7.74, 3.34], "N104": [0.38, 4.84, 1.72], "N105": [4.53, 5.74, 8.02], "N106": [10.12, 5.24, 9.42], "N107": [9.69, 2.97, 3.39], "Cu108": [3.67, 4.59, 6.86]}}, "gap_in_hse06_ev": 3.39, "gap_in_r2scan_ev": 2.66, "levels": [{"charges": "+1/0", "above_valence_edge_in_hse06_ev": 1.08, "below_conduction_edge_in_hse06_ev": 2.31, "above_valence_edge_in_r2scan_ev": 0.63, "notes_on_hse06": ["Here a carrier lies mainly on the film's atoms beyond the defect's first neighbours at charge +1 and 0, in a trap that the film has anyway or that the defect made."]}, {"charges": "0/−1", "above_valence_edge_in_hse06_ev": 0.75, "below_conduction_edge_in_hse06_ev": 2.64, "above_valence_edge_in_r2scan_ev": -0.04, "notes_on_hse06": ["Here a carrier lies mainly on the film's atoms beyond the defect's first neighbours at charge 0, in a trap that the film has anyway or that the defect made."]}, {"charges": "−1/−2", "above_valence_edge_in_hse06_ev": 2.08, "below_conduction_edge_in_hse06_ev": 1.31, "above_valence_edge_in_r2scan_ev": 1.57}, {"charges": "+1/−1", "above_valence_edge_in_hse06_ev": 0.91, "below_conduction_edge_in_hse06_ev": 2.48, "above_valence_edge_in_r2scan_ev": 0.3, "notes_on_hse06": ["Here a carrier lies mainly on the film's atoms beyond the defect's first neighbours at charge +1, in a trap that the film has anyway or that the defect made."]}], "vertical_levels": [{"from_charge": "−1", "to_charge": "−2", "above_valence_edge_in_hse06_ev": 2.72, "below_conduction_edge_in_hse06_ev": 0.67}, {"from_charge": "−2", "to_charge": "−1", "above_valence_edge_in_hse06_ev": 1.41, "below_conduction_edge_in_hse06_ev": 1.98}], "states_in_hse06": [{"charge": "+1", "unpaired_electrons": 1, "carriers": "some trapped elsewhere in the film", "lowest_of_the_charges_tried_at_fermi_levels": "below 0.91 eV", "formation_energy_in_r2scan_ev": 4.54, "correction_included_in_hse06_ev": 0.31, "bonds_of_the_added_Cu": "N at 1.89, N at 1.93, N at 1.96 Å", "new_bonds_between_anions": ["N76–N92 at 1.63 Å"], "atoms_with_most_spin": [{"atom": "Cu108", "spin": 0.65}, {"atom": "N105", "spin": 0.14, "from_the_added_atom_angstrom": 1.9, "bonds": "Al at 1.83, Al at 1.87, Al at 1.87, Cu at 1.93 Å"}], "trapped_pairs": [{"what": "two holes, in a new bond", "mainly_on": [{"atom": "N76", "from_the_added_atom_angstrom": 4.6, "bonds": "N at 1.63, Al at 1.81, Al at 1.88, Al at 1.90 Å"}, {"atom": "N92", "from_the_added_atom_angstrom": 4.7, "bonds": "N at 1.63, Al at 1.89, Al at 1.89, Al at 1.91 Å"}]}], "other_minima": [{"uncorrected_energy_over_this_in_hse06_ev": 0.71, "unpaired_electrons": 3}, {"uncorrected_energy_over_this_in_hse06_ev": 0.71, "unpaired_electrons": 1}, {"uncorrected_energy_over_this_in_hse06_ev": 0.8, "unpaired_electrons": 1}, {"uncorrected_energy_over_this_in_hse06_ev": 1.5, "unpaired_electrons": 1}, {"uncorrected_energy_over_this_in_hse06_ev": 1.58, "unpaired_electrons": 3}], "unpaired_electrons_tried_in_either_method": [1, 3], "starts": {"HSE06": 7, "r²SCAN": 17}, "largest_force_ev_per_angstrom": 0.02, "relaxed_positions_of_atoms_that_moved_over_0.15_angstrom": {"Al14": [4.66, 6.46, 1.92], "Al18": [0.81, 9.85, 2.31], "Al23": [2.78, 4.71, 3.99], "Al27": [9.36, 5.49, 0.51], "Al30": [0.71, 6.8, 1.59], "Al39": [1.96, 4.38, 1.13], "Al41": [3.27, 0.98, 3.15], "N58": [1.53, 1.09, 2.11], "N76": [3.09, 3.73, 2.39], "N81": [1.65, 6.09, 7.47], "N90": [2.94, 9.36, 1.22], "N91": [3.63, 2.68, 7.54], "N92": [3.17, 5.35, 2.25], "N100": [4.33, 4.88, 4.93], "Cu108": [4.08, 4.36, 6.8]}}, {"charge": "0", "unpaired_electrons": 2, "carriers": "some trapped elsewhere in the film", "formation_energy_in_r2scan_ev": 5.17, "correction_included_in_hse06_ev": 0.11, "bonds_of_the_added_Cu": "N at 1.91, N at 1.95, N at 1.99 Å", "atoms_with_most_spin": [{"atom": "N90", "spin": 0.82, "from_the_added_atom_angstrom": 7.1, "bonds": "Al at 1.87, Al at 1.93, Al at 1.93 Å"}, {"atom": "Cu108", "spin": 0.64}, {"atom": "N105", "spin": 0.15, "from_the_added_atom_angstrom": 1.9, "bonds": "Al at 1.83, Al at 1.87, Al at 1.88, Cu at 1.95 Å"}], "other_minima": [{"uncorrected_energy_over_this_in_hse06_ev": 0.93, "unpaired_electrons": 0, "carriers": "on or beside the defect"}, {"uncorrected_energy_over_this_in_hse06_ev": 1.4, "unpaired_electrons": 2}], "unpaired_electrons_tried_in_either_method": [0, 2], "starts": {"HSE06": 3, "r²SCAN": 18}, "largest_force_ev_per_angstrom": 0.036, "relaxed_positions_of_atoms_that_moved_over_0.15_angstrom": {"N81": [1.67, 6.08, 7.47], "N100": [4.33, 4.94, 4.8], "Cu108": [4.05, 4.38, 6.69]}}, {"charge": "−1", "unpaired_electrons": 1, "carriers": "on or beside the defect", "lowest_of_the_charges_tried_at_fermi_levels": "above 0.91 eV and below 2.08 eV", "formation_energy_in_r2scan_ev": 5.13, "correction_included_in_hse06_ev": 0.13, "bonds_of_the_added_Cu": "N at 1.91, N at 1.95, N at 1.99 Å", "atoms_with_most_spin": [{"atom": "Cu108", "spin": 0.63}, {"atom": "N105", "spin": 0.15, "from_the_added_atom_angstrom": 1.9, "bonds": "Al at 1.83, Al at 1.87, Al at 1.88, Cu at 1.95 Å"}], "unpaired_electrons_tried_in_either_method": [1], "starts": {"HSE06": 1, "r²SCAN": 9}, "largest_force_ev_per_angstrom": 0.032, "relaxed_positions_of_atoms_that_moved_over_0.15_angstrom": {"N81": [1.67, 6.08, 7.47], "N100": [4.33, 4.94, 4.81], "Cu108": [4.05, 4.38, 6.69]}}, {"charge": "−2", "unpaired_electrons": 0, "carriers": "on or beside the defect", "lowest_of_the_charges_tried_at_fermi_levels": "above 2.08 eV", "formation_energy_in_r2scan_ev": 6.7, "correction_included_in_hse06_ev": 0.67, "bonds_of_the_added_Cu": "N at 1.97, N at 2.04, N at 2.06 Å", "unpaired_electrons_tried_in_either_method": [0, 2], "starts": {"HSE06": 1, "r²SCAN": 10}, "largest_force_ev_per_angstrom": 0.031, "relaxed_positions_of_atoms_that_moved_over_0.15_angstrom": {"N81": [1.64, 6.1, 7.47], "N91": [3.61, 2.66, 7.51], "N100": [4.35, 4.95, 4.71], "Cu108": [4.07, 4.39, 6.67]}}]}